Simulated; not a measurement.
{"series": "The ions of TaHₙCl, in the gas", "what_changes": "the number of H ligands, n", "about": "These values are gathered from the members' own records, and the series may have further members that aren't given here. A pair of members is compared in the methods that have both. The methods disagree on it if two put it in opposite orders, each by more than any stated margin, and it's otherwise too close to tell if one is within that margin. Signs are counted likewise. A percentage is null where the mean size is within the margin. Agreement between methods doesn't show that they're right.", "quantities": [{"quantity": "the vertical ionisation energy, in eV", "methods_and_checks": ["Single points in PySCF, in a triple-zeta basis with diffuse functions (quadruple zeta for CCSD(T)), on ωB97X-D3(BJ) structures, with a shared spin–orbit shift and, unless the value is vertical, zero-point energy. A member may never have been made. The check that follows covers only the members that are marked as within it. On 24 measured vertical ionisation energies of transition metals' compounds (d⁰ and d¹⁰ halides and oxides, metallocenes and two carbonyls), ωB97M-V is off by a mean of 0.22 eV (2.3%), which passes the limit of 5% that was set beforehand, as do its trends."], "members": [{"member": "TaCl", "note": "The methods disagree on the spin of TaCl: the quintet is lower in PBE0-D3(BJ) and r²SCAN-D4, by up to 0.22 eV. The relaxed TaCl is taken as the triplet in every method. The spin–orbit shift, which is only rough for a transition metal's ions, is 0.34 eV for this value. Its own record has more doubts.", "ωB97M-V": 7.68, "PBE0-D3(BJ)": 7.36, "r²SCAN-D4": 7.24, "B2GP-PLYP-D3(BJ)": 7.49, "CCSD(T)": 7.63}, {"member": "TaHCl", "note": "The doublet of TaHCl lies too close to its quartet to be sure of its spin.", "ωB97M-V": 7.73, "PBE0-D3(BJ)": 7.8, "r²SCAN-D4": 7.77, "B2GP-PLYP-D3(BJ)": 7.68, "CCSD(T)": 7.74}, {"member": "TaH2Cl", "ωB97M-V": 8.07, "PBE0-D3(BJ)": 8.09, "r²SCAN-D4": 8.08, "B2GP-PLYP-D3(BJ)": 7.98, "CCSD(T)": 8.02}], "agreement": {"margin": 0.05, "all methods": {"on_each_member's_sign": {"agree": 3, "disagree": 0}, "on_each_pair's_order": {"agree": 2, "disagree": 0, "too_close_to_tell": 1}}, "PBE0-D3(BJ) against ωB97M-V": {"on_each_member's_sign": {"agree": 3, "disagree": 0}, "on_each_pair's_order": {"agree": 2, "disagree": 0, "too_close_to_tell": 1}, "mean_difference": -0.0767, "mean_absolute_difference_as_percent_of_the_mean_size": 1.7, "mean_absolute_difference_in_changes_between_members_as_percent_of_their_mean_size": 100.0}, "r²SCAN-D4 against ωB97M-V": {"on_each_member's_sign": {"agree": 3, "disagree": 0}, "on_each_pair's_order": {"agree": 2, "disagree": 0, "too_close_to_tell": 1}, "mean_difference": -0.13, "mean_absolute_difference_as_percent_of_the_mean_size": 2.1, "mean_absolute_difference_in_changes_between_members_as_percent_of_their_mean_size": 123.1}, "B2GP-PLYP-D3(BJ) against ωB97M-V": {"on_each_member's_sign": {"agree": 3, "disagree": 0}, "on_each_pair's_order": {"agree": 2, "disagree": 0, "too_close_to_tell": 1}, "mean_difference": -0.11, "mean_absolute_difference_as_percent_of_the_mean_size": 1.4, "mean_absolute_difference_in_changes_between_members_as_percent_of_their_mean_size": 35.9}, "CCSD(T) against ωB97M-V": {"on_each_member's_sign": {"agree": 3, "disagree": 0}, "on_each_pair's_order": {"agree": 2, "disagree": 0, "too_close_to_tell": 1}, "mean_difference": -0.03, "mean_absolute_difference_as_percent_of_the_mean_size": 0.5, "mean_absolute_difference_in_changes_between_members_as_percent_of_their_mean_size": 15.4}}}, {"quantity": "the adiabatic ionisation energy, in eV", "methods_and_checks": ["Single points in PySCF, in a triple-zeta basis with diffuse functions (quadruple zeta for CCSD(T)), on ωB97X-D3(BJ) structures, with a shared spin–orbit shift and, unless the value is vertical, zero-point energy. A member may never have been made. Each ion has the lowest form that any start reached. Other isomers weren't searched for, and may lie lower. The check that follows covers only the members that are marked as within it. On 23 measured adiabatic ionisation energies of transition metals' compounds (small oxides, carbonyls, Cp compounds and three monofluorides), ωB97M-V is off by a mean of 0.22 eV (2.9%), which passes the limit of 5% that was set beforehand, as do its trends."], "members": [{"member": "TaCl", "note": "The methods disagree on the spin of TaCl: the quintet is lower in PBE0-D3(BJ) and r²SCAN-D4, by up to 0.22 eV. The relaxed TaCl is taken as the triplet in every method. The spin–orbit shift, which is only rough for a transition metal's ions, is 0.35 eV for this value. Its own record has more doubts.", "ωB97M-V": 7.61, "PBE0-D3(BJ)": 7.27, "r²SCAN-D4": 7.16, "B2GP-PLYP-D3(BJ)": 7.42, "CCSD(T)": 7.55}, {"member": "TaHCl", "note": "The doublet of TaHCl lies too close to its quartet to be sure of its spin.", "ωB97M-V": 7.44, "PBE0-D3(BJ)": 7.48, "r²SCAN-D4": 7.45, "B2GP-PLYP-D3(BJ)": 7.4, "CCSD(T)": 7.48}, {"member": "TaH2Cl", "ωB97M-V": 7.76, "PBE0-D3(BJ)": 7.76, "r²SCAN-D4": 7.74, "B2GP-PLYP-D3(BJ)": 7.7, "CCSD(T)": 7.76}], "agreement": {"margin": 0.05, "all methods": {"on_each_member's_sign": {"agree": 3, "disagree": 0}, "on_each_pair's_order": {"agree": 2, "disagree": 1}}, "PBE0-D3(BJ) against ωB97M-V": {"on_each_member's_sign": {"agree": 3, "disagree": 0}, "on_each_pair's_order": {"agree": 2, "disagree": 1}, "mean_difference": -0.1, "mean_absolute_difference_as_percent_of_the_mean_size": 1.7, "mean_absolute_difference_in_changes_between_members_as_percent_of_their_mean_size": 118.8}, "r²SCAN-D4 against ωB97M-V": {"on_each_member's_sign": {"agree": 3, "disagree": 0}, "on_each_pair's_order": {"agree": 2, "disagree": 1}, "mean_difference": -0.153, "mean_absolute_difference_as_percent_of_the_mean_size": 2.1, "mean_absolute_difference_in_changes_between_members_as_percent_of_their_mean_size": 143.8}, "B2GP-PLYP-D3(BJ) against ωB97M-V": {"on_each_member's_sign": {"agree": 3, "disagree": 0}, "on_each_pair's_order": {"agree": 2, "disagree": 0, "too_close_to_tell": 1}, "mean_difference": -0.0967, "mean_absolute_difference_as_percent_of_the_mean_size": 1.3, "mean_absolute_difference_in_changes_between_members_as_percent_of_their_mean_size": 46.9}, "CCSD(T) against ωB97M-V": {"on_each_member's_sign": {"agree": 3, "disagree": 0}, "on_each_pair's_order": {"agree": 3, "disagree": 0}, "mean_difference": -0.00667, "mean_absolute_difference_as_percent_of_the_mean_size": 0.4, "mean_absolute_difference_in_changes_between_members_as_percent_of_their_mean_size": 31.3}}}, {"quantity": "the adiabatic electron affinity, in eV", "methods_and_checks": ["Single points in PySCF, in a triple-zeta basis with diffuse functions (quadruple zeta for CCSD(T)), on ωB97X-D3(BJ) structures, with a shared spin–orbit shift and, unless the value is vertical, zero-point energy. A member may never have been made. Each ion has the lowest form that any start reached. Other isomers weren't searched for, and may lie lower. The check that follows covers only the members that are marked as within it. On 36 measured adiabatic electron affinities of transition metals' compounds (mostly oxides and carbonyls, with only two halides), ωB97M-V is off by a mean of 0.20 eV (9.8%), which passes the limit of 12% that was set beforehand, as do its trends."], "members": [{"member": "TaCl", "note": "The methods disagree on the spin of TaCl: the quintet is lower in PBE0-D3(BJ) and r²SCAN-D4, by up to 0.22 eV. The relaxed TaCl is taken as the triplet in every method. In the reference determinant of B2GP-PLYP-D3(BJ), TaCl is a mixture of spins (⟨S²⟩ is 2.36, against 2.00 for a pure triplet), which makes B2GP-PLYP-D3(BJ) less sure.", "ωB97M-V": 1.12, "PBE0-D3(BJ)": 1.23, "r²SCAN-D4": 1.26, "B2GP-PLYP-D3(BJ)": 1.16, "CCSD(T)": 1.15}, {"member": "TaHCl", "note": "The methods disagree on the spin of TaHCl⁻: the quintet is lower in PBE0-D3(BJ) and r²SCAN-D4, by up to 0.13 eV. The relaxed TaHCl⁻ is taken as the triplet in every method. The doublet of TaHCl lies too close to its quartet to be sure of its spin.", "ωB97M-V": 1.48, "PBE0-D3(BJ)": 1.17, "r²SCAN-D4": 1.09, "B2GP-PLYP-D3(BJ)": 1.39, "CCSD(T)": 1.46}, {"member": "TaH2Cl", "note": "The doublet of TaH2Cl⁻ lies too close to its quartet to be sure of its spin.", "ωB97M-V": 1.03, "PBE0-D3(BJ)": 1.09, "r²SCAN-D4": 1.09, "B2GP-PLYP-D3(BJ)": 0.95, "CCSD(T)": 1.04}], "agreement": {"margin": 0.05, "all methods": {"on_each_member's_sign": {"agree": 3, "disagree": 0}, "on_each_pair's_order": {"agree": 1, "disagree": 1, "too_close_to_tell": 1}}, "PBE0-D3(BJ) against ωB97M-V": {"on_each_member's_sign": {"agree": 3, "disagree": 0}, "on_each_pair's_order": {"agree": 2, "disagree": 1}, "mean_difference": -0.0467, "mean_absolute_difference_as_percent_of_the_mean_size": 13.2, "mean_absolute_difference_in_changes_between_members_as_percent_of_their_mean_size": 93.3}, "r²SCAN-D4 against ωB97M-V": {"on_each_member's_sign": {"agree": 3, "disagree": 0}, "on_each_pair's_order": {"agree": 1, "disagree": 1, "too_close_to_tell": 1}, "mean_difference": -0.0633, "mean_absolute_difference_as_percent_of_the_mean_size": 16.3, "mean_absolute_difference_in_changes_between_members_as_percent_of_their_mean_size": 117.8}, "B2GP-PLYP-D3(BJ) against ωB97M-V": {"on_each_member's_sign": {"agree": 3, "disagree": 0}, "on_each_pair's_order": {"agree": 3, "disagree": 0}, "mean_difference": -0.0433, "mean_absolute_difference_as_percent_of_the_mean_size": 5.8, "mean_absolute_difference_in_changes_between_members_as_percent_of_their_mean_size": 28.9}, "CCSD(T) against ωB97M-V": {"on_each_member's_sign": {"agree": 3, "disagree": 0}, "on_each_pair's_order": {"agree": 3, "disagree": 0}, "mean_difference": 0.00667, "mean_absolute_difference_as_percent_of_the_mean_size": 1.7, "mean_absolute_difference_in_changes_between_members_as_percent_of_their_mean_size": 11.1}}}, {"quantity": "the peak of the total cross section for ionisation by electrons, in Å²", "methods_and_checks": ["The binary-encounter-Bethe (BEB) model, on PySCF's Hartree–Fock orbitals with its threshold moved to DFT's ionisation energy, or on G₀W₀'s levels from ωB97X-D3(BJ). Both have core potentials beyond Ne. On 1 measured peak cross section of a transition metal's compound, BEB on Hartree–Fock's levels is off by 0.30 Å² (2.0%), but that is too few to judge."], "members": [{"member": "TaCl", "note": "The methods disagree on the spin of TaCl: the quintet is lower in PBE0-D3(BJ) and r²SCAN-D4, by up to 0.22 eV. The relaxed TaCl is taken as the triplet in every method. In the reference determinant of B2GP-PLYP-D3(BJ), TaCl is a mixture of spins (⟨S²⟩ is 2.36, against 2.00 for a pure triplet), which makes B2GP-PLYP-D3(BJ) less sure.", "BEB on Hartree–Fock's levels": 8.63, "BEB on G₀W₀'s levels": 10.4}, {"member": "TaHCl", "note": "The doublet of TaHCl lies too close to its quartet to be sure of its spin.", "BEB on Hartree–Fock's levels": 9.16, "BEB on G₀W₀'s levels": 10.3}, {"member": "TaH2Cl", "BEB on Hartree–Fock's levels": 9.06, "BEB on G₀W₀'s levels": 10.1}], "agreement": {"BEB on G₀W₀'s levels against BEB on Hartree–Fock's levels": {"on_each_member's_sign": {"agree": 3, "disagree": 0}, "on_each_pair's_order": {"agree": 1, "disagree": 2}, "mean_difference": 1.32, "mean_absolute_difference_as_percent_of_the_mean_size": 14.7, "mean_absolute_difference_in_changes_between_members_as_percent_of_their_mean_size": 137.7}}}, {"quantity": "the mean static electronic polarisability, in Å³", "methods_and_checks": ["ωB97M-V without its VV10 term, in PySCF, with all electrons in x2c-TZVPPall and diffuse functions. The polarisability is the electronic part alone, from the dipole in small static fields. The check that follows covers only the members that are marked as within it. On 16 measured polarisabilities (of hydrides, halides, three metallocenes and OsO4), ωB97M-V is off by a mean of 0.31 Å³ (3.6%), which passes the limit of 6% that was set beforehand, as do its trends."], "members": [{"member": "TaCl", "note": "The methods disagree on the spin of TaCl: the quintet is lower in PBE0-D3(BJ) and r²SCAN-D4, by up to 0.22 eV. The relaxed TaCl is taken as the triplet in every method. In the reference determinant of B2GP-PLYP-D3(BJ), TaCl is a mixture of spins (⟨S²⟩ is 2.36, against 2.00 for a pure triplet), which makes B2GP-PLYP-D3(BJ) less sure.", "ωB97M-V": 13.2}, {"member": "TaHCl", "note": "The doublet of TaHCl lies too close to its quartet to be sure of its spin.", "ωB97M-V": 10.4}, {"member": "TaH2Cl", "ωB97M-V": 9.52}]}]}